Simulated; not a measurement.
{"formula": "Zn3GaAlSe6", "space_group": "R3", "property": "Raman spectrum", "method": {"name": "harmonic modes at Γ, from force constants, Born charges and Raman tensors by perturbation theory in r²SCAN, with Placzek's formula for a powder's areas at 532 nm and 300 K, off resonance", "program": "The DFT code, with our own scripts for the modes, their symmetries and their areas", "known_error": "In our tests on 40 insulators, half of 110 measured Raman lines were met within 1.4%, and nine in ten within 7%; the line of largest area was the one that is measured strongest in 8 of 10 crystals (whose spectra we took from memory), and no efficiency was set against a measured one."}, "notes": ["Strongest means of largest area. Widths aren't calculated, and a narrow line may stand taller.", "Only a few kinds of bond are examined in naming a mode's motion, so it may also stretch others.", "Stability away from Γ wasn't calculated.", "The remaining notes are on the crystal's structure and ground state.", "The gap in r²SCAN is typically 20 to 30% too narrow, by our tests."], "caution": "Some of these results are doubtful; see the notes after them.", "structure": {"cell": {"a": 6.867, "c": 19.354}, "sites": [["Zn", "9b", 0.0057, 0.3154, 0], ["Ga", "3a", 0, 0, 0.1647], ["Al", "3a", 0, 0, 0.5006], ["Se", "3a", 0, 0, 0.2907], ["Se", "3a", 0, 0, 0.6261], ["Se", "3a", 0, 0, 0.9478], ["Se", "9b", 0.0005, 0.3363, 0.127]], "relaxed_in": "r²SCAN", "starting_structure": "a calculated one, made by putting other elements into a structure from the Materials Project or the Crystallography Open Database and relaxing it with the learned potential PET-OMat"}, "values": {"lines_allowed_by_symmetry": 20, "strongest_line_cm-1": 125, "strongest_line_percent_of_area": 36, "strongest_line_efficiency_1e-9_per_cm_per_sr": 680, "total_efficiency_1e-9_per_cm_per_sr": 1900, "lines": [{"frequency_cm-1": 57, "symmetry": "E", "area_percent_of_strongest": 10, "kinetic_energy_and_motion": "Se 57%, Zn 27%"}, {"frequency_cm-1": 73, "symmetry": "E", "area_percent_of_strongest": 6, "kinetic_energy_and_motion": "Se 50%, Zn 48%"}, {"frequency_cm-1": 76, "symmetry": "A", "area_percent_of_strongest": 12, "kinetic_energy_and_motion": "Se 63%, Zn 19%, Ga 18%"}, {"frequency_cm-1": 89, "symmetry": "A", "area_percent_of_strongest": 25, "kinetic_energy_and_motion": "Se 60%, Zn 25%"}, {"frequency_cm-1": 93, "symmetry": "E", "area_percent_of_strongest": 3, "kinetic_energy_and_motion": "Zn 68%, Se 31%"}, {"frequency_cm-1": 118, "symmetry": "E", "area_percent_of_strongest": 29, "kinetic_energy_and_motion": "Se 70%, Ga 20%"}, {"frequency_cm-1": 125, "symmetry": "A", "area_percent_of_strongest": 100, "kinetic_energy_and_motion": "Se 77%, Zn 20%"}, {"frequency_cm-1": 164, "symmetry": "A", "area_percent_of_strongest": 11, "kinetic_energy_and_motion": "Zn 61%, Se 35%; stretches Zn–Se"}, {"frequency_cm-1": 174, "symmetry": "E", "area_percent_of_strongest": 6, "kinetic_energy_and_motion": "Se 80%, Zn 19%; stretches Zn–Se"}, {"frequency_cm-1": 180, "symmetry": "A", "area_percent_of_strongest": 16, "kinetic_energy_and_motion": "Zn 63%, Se 33%; stretches Zn–Se"}, {"frequency_cm-1": 187, "symmetry": "E", "area_percent_of_strongest": 7, "kinetic_energy_and_motion": "Se 72%, Zn 26%; stretches Zn–Se"}, {"frequency_cm-1": 198, "symmetry": "A", "area_percent_of_strongest": 4, "kinetic_energy_and_motion": "Se 87%"}, {"frequency_cm-1": 202, "symmetry": "E", "area_percent_of_strongest": 8, "kinetic_energy_and_motion": "Se 65%, Zn 35%; stretches Zn–Se"}, {"frequency_cm-1": 208, "symmetry": "A", "area_percent_of_strongest": 14, "kinetic_energy_and_motion": "Se 97%"}, {"frequency_cm-1": 231, "symmetry": "A", "area_percent_of_strongest": 2, "kinetic_energy_and_motion": "Ga 49%, Se 37%"}, {"frequency_cm-1": 238, "symmetry": "A", "area_percent_of_strongest": 16, "kinetic_energy_and_motion": "Zn 58%, Se 35%; stretches Zn–Se"}, {"frequency_cm-1": 241, "symmetry": "E", "area_percent_of_strongest": 3, "kinetic_energy_and_motion": "Se 50%, Ga 42%"}, {"frequency_cm-1": 248, "symmetry": "E", "area_percent_of_strongest": 3, "kinetic_energy_and_motion": "Se 47%, Zn 39%; stretches Zn–Se"}, {"frequency_cm-1": 342, "symmetry": "A", "area_percent_of_strongest": 1, "kinetic_energy_and_motion": "Al 84%; stretches Al–Se"}, {"frequency_cm-1": 347, "symmetry": "E", "area_percent_of_strongest": 2, "kinetic_energy_and_motion": "Al 82%, Se 16%; stretches Al–Se"}], "optical_modes_by_where_symmetry_allows_them": {"Raman and infrared": "10A + 10E"}, "mean_electronic_permittivity": 6.12}, "ground_state": {"method": "r²SCAN", "program": "dft", "energy_above_hull_meV_per_atom": 22, "magnetic_order": "none"}, "notes_on_the_results": {"notes": ["In the vibration at 125 cm⁻¹, with the largest move of an atom taken as 0.1 Å, the first-order changes of length include +0.01 to +0.05 Å for Zn–Se (2.37 to 2.52 Å long, and changing most at 2.52), 0.00 to +0.05 Å for Al–Se (2.41 to 2.43 Å long, and changing most at 2.41) and +0.02 to +0.03 Å for Ga–Se (2.42 to 2.44 Å long).", "For the three strongest lines, the sites with at least 15% of the kinetic energy are: Se4 (58%), Zn (20%) and Se3 (18%) in the A line at 125 cm⁻¹; Se4 (68%) and Ga (20%) in the E line at 118 cm⁻¹; Se2 (27%), Zn (25%) and Se4 (23%) in the A line at 89 cm⁻¹. An element's sites are numbered in the structure's order.", "With a least direct gap of only 2.11 eV in r²SCAN, the Raman strengths are rough, and in our test a gap of 1.2 eV gave ZnO the wrong strongest line. They grow fast as a gap narrows, so any error in the gap shows in them, and a laser of 2.33 eV that is near the real gap, or above it, gives other strengths, by resonance.", "Polar modes are given at their transverse frequencies, with only the Raman area that is scattered within about 15 cm⁻¹ of those. Their longitudinal and oblique waves scatter at other frequencies, up to 363 cm⁻¹, and are left out of the lines, the total and the shares."]}, "run_times": {"this_property": ["r²SCAN DFPT Γ-point phonons, permittivity and Born charges with their ground state (11 atoms, 4×4×4 k-mesh, further k-points of its own for the field's response): 84 s on 16 vCPUs (AMD EPYC).", "r²SCAN DFPT Raman tensors and χ⁽²⁾ with their ground state (11 atoms, 4×4×4 k-mesh, 6×6×6 k-mesh for the density and further k-points of its own for the field's response): 3.6 min on 16 vCPUs (Intel Xeon).", "Together these used 80 vCPU-minutes."]}}